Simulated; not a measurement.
{"material": "amorphous Al₉₅Hf₅ oxide", "nominal_atomic_percent": {"Al": 37.62, "Hf": 1.98, "O": 60.4}, "how_its_cells_were_made": "The learned potential PET-MAD-S 1.6 cooled 6 melts of about 101 atoms (starting temperature 3000 to 3400 K) at 66 to 76 K/ps, with its pressure corrected to DFT's, to 45% of their starting temperature, and then to 300 K in a few ps. VASP, in r²SCAN+rVV10 without spin, then relaxed each glass's atoms and volume at 0 K. Springs kept the hot anions from pairing. So fast a quench leaves more disorder than a real glass has, and the composition may really crystallise or unmix.", "cells": 6, "density": {"method": "The volume that VASP's r²SCAN+rVV10 gave after the learned potential's quench.", "known_error": "It was 4% from the measured density (root mean square) in 45 oxide glasses and dense films.", "g_per_cm3": 3.63}, "thermal_conductivity": {"method": "Calculated by the harmonic theory of Allen and Feldman, in r²SCAN+rVV10 without spin, by our plane-wave PAW DFT code. That relaxed each cell's atoms again at its volume, to 0.003 eV/Å, and found its force constants by perturbation theory, at 500 eV and Γ. They were interpolated to 4×4×4 wavevectors, with the long-ranged forces of the Born charges. A mode's diffusivity sums its couplings to the others by the heat flux, and we gave that sum's delta function a Gaussian's standard deviation of 1.5 meV, which is four spacings of the lower half of the modes. The modes have Bose–Einstein statistics, and the structure is frozen at every temperature. Anharmonicity, the long free paths of sound waves, any electrons' heat and a film's interfaces are left out.", "known_error": "It usually reads low, and it failed its check on films. For about 55 bulk oxide glasses at room temperature, it gave a median 0.8 of the measured value, and 0.65 to 1.1 for eight in ten. About a quarter of those were measured as diffusivities, which we multiplied by our own heat capacities. For 19 oxide and nitride films the median was 0.8 too, but that range was 0.5 to 1.6, and it predicted the changes between one laboratory's films no better than assuming none. In–Zn and In–Ga–Zn oxides read 0.45 to 0.75, and no oxide of Hf or Zr could be checked. Other temperatures are nearly unchecked, and the cold values can be much lower still, as Si₃N₄'s was at 100 K.", "numerical_tests": "In tests on three to fourteen oxide cells each, other k-points, a higher cutoff or HSE06 moved the value at 300 K by under 2%. Twice the atoms moved Al₂O₃'s by 2%, and SiO₂'s by −1 ± 8%. VASP's force constants, with our own sum, agreed within 3% in two cells.", "cautions": ["Some of these results are doubtful; see the notes after them."], "at_300_k_w_per_m_k": 1.46, "its_standard_error_over_the_cells": 0.03, "by_cell_at_300_k_w_per_m_k": {"1": 1.45, "2": 1.4, "3": 1.38, "4": 1.53, "5": 1.43, "6": 1.59}, "thermal_diffusivity_at_300_k_mm2_per_s": 0.583, "by_temperature_w_per_m_k": {"100 K": 0.522, "150 K": 0.856, "200 K": 1.12, "250 K": 1.32, "300 K": 1.46, "400 K": 1.65, "500 K": 1.76, "600 K": 1.83}, "notes_on_the_results": {"cautions": ["In cells 1 and 4, halving or doubling the Gaussian changes the value at 100 K by 10 to 11%."]}}, "minimum_thermal_conductivity": {"method": "Cahill and Pohl's formula, for comparison, with the speeds of sound from Voigt's averages of VASP's r²SCAN+rVV10 elastic constants. For those a learned potential proposed how the ions follow a strain.", "known_error": "For about 75 oxides and nitrides, the value at 300 K was a median 1.0 times the measured one, and 0.7 to 1.6 for eight in ten. Such cells' Young's moduli average about a fifth under the measured ones, so the speeds are probably a tenth low.", "longitudinal_and_transverse_speeds_km_per_s": [7.8, 4.28], "at_300_k_w_per_m_k": 1.4, "at_high_temperature_w_per_m_k": 1.9}, "thermodynamics": {"method": "Our harmonic sums over the same r²SCAN+rVV10 modes of our DFT code, at constant volume.", "known_error": "They weren't checked against measurements. They leave out anharmonicity, expansion, the glass transition and the configurational entropy.", "heat_capacity_j_per_g_k": {"100 K": 0.196, "150 K": 0.349, "200 K": 0.487, "250 K": 0.601, "300 K": 0.692, "400 K": 0.816, "500 K": 0.891, "600 K": 0.938}, "vibrational_entropy_at_300_k_j_per_k_and_mole_of_atoms": 13.3, "zero_point_energy_mev_per_atom": 90.0}, "vibrations": {"method": "Our sums over the same harmonic r²SCAN+rVV10 modes and Allen–Feldman diffusivities of our DFT code, with the cells pooled. A participation ratio is 1 where all atoms share a mode's energy equally.", "known_error": "They weren't checked against measurements. In four cells of various glasses, VASP's wavenumbers agreed within about 5 cm⁻¹ (root mean square). So small a cell describes the lowest band poorly, and overstates a localised mode's participation ratio.", "columns": ["per cent of the modes", "their mean diffusivity in mm²/s", "per cent of the conductivity at 300 K", "their mean participation ratio at Γ", "per cent of the infrared intensity at Γ, by the Born charges of every cell"], "by_wavenumber_per_cm": {"0 to 100": [2.4, 1.185, 7.6, 0.16, 0.5], "100 to 200": [10.2, 0.706, 18.3, 0.43, 2.0], "200 to 300": [14.4, 0.672, 22.7, 0.5, 4.8], "300 to 400": [14.7, 0.634, 19.7, 0.5, 10.4], "400 to 500": [12.7, 0.572, 13.3, 0.47, 13.3], "500 to 600": [11.9, 0.465, 8.5, 0.45, 15.3], "600 to 700": [11.4, 0.332, 4.8, 0.39, 22.1], "700 to 800": [10.1, 0.285, 2.9, 0.31, 17.6], "800 to 900": [7.9, 0.274, 1.7, 0.24, 9.7], "900 to 1000": [3.7, 0.243, 0.6, 0.12, 3.6], "1000 to 1100": [0.5, 0.11, 0.0, 0.03, 0.8]}}, "dielectric_response": {"method": "Perturbation theory in r²SCAN+rVV10 by our DFT code, on a shifted 2×2×2 mesh, with the ions' part from the harmonic modes at Γ. One soft mode can dominate that part in a cell, so these are medians over every cell.", "known_error": "These weren't themselves checked against measurements. In 356 oxide cells both constants were a median 2% above those of a method in VASP, whose static constant erred by about 25% against measured oxides. That one was 1.6 to 1.8 times too high for five of nine films with much La or Zr, and only 0.4 to 0.6 of the four highest measured constants, those of Nb₂O₅, SrTa₂O₆, LaLuO₃ and a bismuth borate.", "electronic_dielectric_constant": 2.92, "static_dielectric_constant": 8.99, "mean_born_charges_e": {"Al": 2.79, "Hf": 4.38, "O": -1.88}}, "run_times": ["r²SCAN+rVV10 relaxation, perturbation theory with a field and Allen–Feldman sums in our DFT code, 6 runs (101 atoms): 338 to 367 s each on 16 vCPUs (AMD EPYC)."]}